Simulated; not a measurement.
{"formula": "Zn3BeTe4", "space_group": "I-42m", "property": "point defect", "of": {"defect": "Zn vacancy", "site": ["Zn", "2a", 0, 0, 0]}, "method": {"name": "r²SCAN+rVV10 supercell at one k-point, searched from several starting structures in PBEsol, corrected for its size, and set against HSE06's band edges", "program": "VASP 6.6.1, with our DFT code for the band edges and the permittivity, and pydefect 0.10.1 for the correction"}, "notes": ["Charges from +4 to −2 were calculated, in a supercell of 48 atoms whose images lie 11.2 Å apart. There, at one mean-value k-point, away from Γ, VASP relaxed 29 defect structures with PBEsol, and then, with r²SCAN+rVV10, the best at each charge that the defect held. A relaxation stops, often at its first step in the second functional, once it is predicted to gain under 4 meV more in the first or 8 meV in the second, and that gain is counted. One that runs out of steps may have up to 50 meV left. The size correction (after Kumagai and Oba) uses a static permittivity of 9.8 to 9.9 by axis. Of two sites it is on the one that is lowest at a charge of −2, by 0.05 eV in PBEsol. Its other charges were started only there, and on another site its levels may differ.", "The remaining notes are on the crystal's structure and ground state.", "The gap in r²SCAN+rVV10 is typically 20 to 30% too narrow, by our tests.", "With spin–orbit coupling a gap in r²SCAN+rVV10 is usually too narrow, so it needn't be nearer the real one than the gap without."], "caution": "Some of these results are doubtful; see the notes after them.", "structure": {"cell": {"a": 5.972, "c": 11.918}, "sites": [["Zn", "2a", 0, 0, 0], ["Zn", "4d", 0, 0.5, 0.25], ["Be", "2b", 0, 0, 0.5], ["Te", "8i", 0.2368, 0.2368, 0.3802]], "relaxed_in": "r²SCAN+rVV10", "starting_structure": "a calculated one from the Alexandria database"}, "values": {"host_band_gap_eV": 2.78, "stable_charges": [0, -1, -2], "transition_levels": [{"charges": "0/-1", "above_valence_band_eV": 0.18, "below_conduction_band_eV": 2.6, "kind": "probably a shallow acceptor"}, {"charges": "-1/-2", "above_valence_band_eV": 0.51, "below_conduction_band_eV": 2.27}], "formation_energy_with_fermi_level_at_valence_band_top_eV": {"+2": 2.3, "0": 1.95, "-1": 2.13, "-2": 2.64}, "formation_energy_with_fermi_level_in_mid_gap_eV": -0.15, "growth_for_these_energies": {"favours_the_defect": "most", "chemical_potentials_from_elements_at_0_K_eV": {"Zn": -1.07}, "in_equilibrium_with": ["the phases into which the crystal would decompose, in its place", "elemental Te", "solid ZnTe from the Materials Project"]}, "opposite_growth": {"chemical_potentials_from_elements_at_0_K_eV": {"Zn": -0.15}, "in_equilibrium_with": ["the phases into which the crystal would decompose, in its place", "elemental Be", "solid BeTe from the Materials Project", "solid ZnTe from the Materials Project"], "adds_to_formation_energy_eV": 0.92}, "unpaired_electrons": {"0": null, "-1": 1, "-2": 0}}, "ground_state": {"method": "r²SCAN+rVV10", "program": "our DFT code", "energy_above_hull_meV_per_atom": 6, "magnetic_order": "none"}, "notes_on_the_results": {"notes": ["Aligned by the mean electrostatic potential, HSE06's valence-band top lies 0.26 eV below r²SCAN+rVV10's, and its conduction-band bottom 0.23 eV above r²SCAN+rVV10's, whose gap is 2.29 eV with the supercell's settings. These values leave out spin–orbit coupling, which narrows the ground state's gap by 0.27 eV. Unless it is said below, a deep level stays put while those edges move, so its depth changes by that edge's shift.", "No positive state was found to be stable in the gap (though the crossing (+2/0) lies only 0.18 eV inside the valence band). At a charge of 0 and −1 the hole has a wide orbital made of the band's own states, so that hole's energy is counted from the valence-band top, and moves with it from r²SCAN to HSE06.", "At a charge of −2, its 4 nearest Te (at first 2.64 Å away) move about 0.15 Å inwards. At a charge of −1, with one unpaired electron and 36% of the atoms' spin on four Te, its 4 nearest Te (at first 2.64 Å away) move about 0.15 Å inwards. At a charge of 0, its 4 nearest Te (at first 2.64 Å away) move about 0.15 Å inwards.", "At a charge of +2 it or the atoms near it can rearrange, but the best such structure that was found misses being stable by 0.35 eV where it comes nearest: one Te atom nearby moves 3.1 Å, into the empty site, and then has 3 Te at 2.85 to 2.95 Å.", "These energies put the crystal 6 meV per atom above its competing phases of other formulas, which is within the functional's error, so it is taken as level with them, which narrows the chemical potentials' range or fixes them.", "The following capture's numbers are only for information, and aren't settled, since a carrier has a wide orbital, which so small a cell confines. At a charge of −1 the defect can capture an electron from the conduction-band bottom, which frees 2.27 eV. The atoms then move, by 1.1 amu^½ Å in mass-weighted distance, and give 0.09 eV to phonons, so the emission peaks at 2.19 eV. Of that relaxation, 0.05 eV is the correction for the cell's size, mostly for the ions' polarisation beyond it. The motion and its forces are only those within the cell. They relax too little within the cell for the phonons' energy to be told from noise, but by a classical estimate the band is 0.16 eV wide at half its height at 300 K. As it came, that energy is 32 meV, for a Huang–Rhys factor of 2.7, which is only for information. The two states' parabolas cross 13.7 eV up, which is the classical barrier to capture without light. Any error in HSE06's gap passes into these energies.", "At a charge of 0 or above, the vacancy's holes can bond the anions around it in many ways. So further starting structures brought those anions together, or moved one towards the empty site. The most promising new structures, if any, were also relaxed in r²SCAN+rVV10, and count where it finds them clearly lower. A still lower one isn't ruled out. The spin isn't settled, since with two unpaired electrons the charge of 0 lies only about 0.05 eV higher than with none.", "With the Fermi level at the valence-band top, the formation energy is 3.38 eV at a charge of +4, 2.59 eV at +3 and 3.16 eV at +1. By these runs those charges are never stable, and in a larger cell the defect may not keep them.", "With the Fermi level less than 1.46 eV below the conduction-band bottom its energy is below zero, so it would form until it had pushed the Fermi level back.", "The level (0/−1) is probably shallow, since nearly all of its depth is the correction for the cell's size. Each charge's spin was chosen at a k-point that splits degenerate levels, and in PBEsol unless another came close there, so a higher one may be the true one. Only the nearest neighbours are listed, so longer bonds may be left out. HSE06 often makes so wide a gap too narrow, by a few tenths of an eV or, in the widest, by over 2 eV, so levels may lie further from one edge or both than is given, and one just inside the true gap may be missed. The edges' error also passes into the formation energies of charged states, and of those with a shallow or localised carrier."], "on_the_method": {"known_error": "This sort of defect wasn't checked systematically, but donors' levels deeper than 0.1 eV were 0.4 eV from measured ones on average, and anion vacancies' 0.6 eV; formation energies were 0.5 eV off for Schottky and Frenkel pairs, nearly all in halides, and a like calculation of neutral oxygen vacancies was 0.8 eV off."}}, "run_times": {"this_property": ["Our DFT code, r²SCAN single point, 2 runs (8 atoms): 8 s (200 k-points) and 13 s (75 k-points) on 4 vCPUs.", "Our DFT code, r²SCAN single point with band energies, 2 runs (8 atoms, 75 k-points): 8 s (bands at 25 k-points) and 21 s (bands at 49 k-points) on 4 vCPUs.", "Our DFT code, HSE06 single point with band energies (8 atoms, 75 k-points, bands at 4 k-points): 79 s on 16 vCPUs (AMD EPYC).", "Our DFT code, r²SCAN single point with band energies (8 atoms, 5×5×5 k-mesh, bands at 4 k-points): 10 s on 4 vCPUs (AMD EPYC).", "Our DFT code, r²SCAN DFPT Γ-point phonons, permittivity and Born charges with their ground state (8 atoms, 75 k-points, 7×7×7 k-mesh for the density and further k-points of its own for the field's response): 51 s on 16 vCPUs (AMD EPYC).", "pydefect, finite-size charge corrections, 30 runs: 2 s each on 4 vCPUs, summing to 60 s.", "Its runs, timed or not, include those on the perfect crystal, and any on an element, but not those behind its hull of competing phases."]}}